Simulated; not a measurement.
{"formula": "Ca2Al2Sn2O9", "space_group": "Pbcn", "property": "point defect", "of": {"defect": "Sb on Sn's site"}, "method": {"name": "HSE06 supercell at one k-point, with the atoms held where r²SCAN left them after a search in PBEsol, and corrected for its size", "program": "VASP 6.6.1, with our DFT code for the band gap and the permittivities, and pydefect 0.10.1 for the correction"}, "notes": ["Charges from +1 to −1 were calculated, in a supercell of 120 atoms whose images lie 10.5 Å apart. There, at one mean-value k-point, away from Γ, VASP relaxed eleven defect structures with PBEsol, and then, with r²SCAN, the best at each charge that the defect held. A relaxation stops, often at its first step in the second functional, once it is predicted to gain under 4 meV more in the first or 8 meV in the second, and that gain is counted. One that runs out of steps may have up to 50 meV left. The size correction (after Kumagai and Oba) uses a static permittivity of 9.0 to 9.9 by axis.", "VASP then ran HSE06 on three of the defect's structures and on the perfect cell, with the atoms held. Those are the states that were stable in r²SCAN or might become so, and the hybrid hasn't tested any other charge. The valence-band top is the perfect cell's highest level, moved by r²SCAN's step from its k-point to the true top, and the gap of 4.8 eV is HSE06's by our DFT code. These values leave out spin–orbit coupling, which hardly changes the ground state's gap.", "Only the nearest neighbours are listed, so longer bonds may be left out.", "The remaining notes are on the crystal's structure and ground state.", "The gap in r²SCAN is typically 20 to 30% too narrow, by our tests."], "caution": "Some of these results are doubtful; see the notes after them.", "values": {"host_band_gap_eV": 4.84, "stable_charges": null, "transition_levels": [{"charges": "+1/-1", "above_valence_band_eV": null, "below_conduction_band_eV": null}]}, "structure": {"cell": {"a": 8.995, "b": 5.5, "c": 14.914}, "sites": [["Ca", "8d", 0.0669, 0.1376, 0.1459], ["Al", "8d", 0.1568, 0.3093, 0.5286], ["Sn", "8d", 0.1554, 0.3661, 0.834], ["O", "4c", 0, 0.4732, 0.25], ["O", "8d", 0.0146, 0.2279, 0.9259], ["O", "8d", 0.1618, 0.3089, 0.4095], ["O", "8d", 0.1674, 0.0353, 0.7723], ["O", "8d", 0.2271, 0.4199, 0.0717]], "relaxed_in": "r²SCAN", "starting_structure": "a measured one from the Crystallography Open Database"}, "ground_state": {"method": "r²SCAN", "program": "our DFT code", "energy_above_hull_meV_per_atom": 0, "magnetic_order": "none"}, "notes_on_the_results": {"notes": ["As the Fermi level rises through the gap, the defect's charge seems to go from +1 to −1. (+1/−1) isn't settled: at a charge of 0, the study in r²SCAN, with self-interaction taken out, traps its electron, and the hybrid binds it less than that study does, and by under 0.6 eV if at all, on a structure from that study. Whatever that state's energy, the charges +1 and −1 cross 4.25 eV above the valence-band top and 0.58 eV below the conduction-band bottom, so the donor level is at least that deep. The charge of −1 may not be stable at all, since the state at a charge of 0 may lie lower.", "Counting from the valence-band top, the study from r²SCAN's energies, in the same gap, has (+1/0) at 3.66 eV; (0/−1) unsettled at 4.78 eV. That study's energy at a charge of 0 isn't plain r²SCAN's, whose self-interaction tends to spread a carrier. The trapped electron's energy is taken from its orbital, as calculated in the same structure without that carrier. Not all of that study's levels are settled.", "At a charge of +1, it has 6 O at 1.94 to 2.11 Å, where Sn had 6 O at 2.02 to 2.21 Å. At a charge of −1, it has 6 O at 2.15 to 2.39 Å, where Sn had 6 O at 2.02 to 2.21 Å.", "With self-interaction taken out, the study in r²SCAN traps an electron 1.17 eV from the conduction-band bottom, at a charge of 0. Methods can differ by half an eV or more on such a carrier, even on one structure.", "These further numbers aren't settled. A state at a charge of 0 isn't counted, since a carrier is bound less than in r²SCAN with its self-interaction taken out. If it is counted, then by HSE06's own states, at +1, 0 and −1, the metastable (+1/0) lies 0.39 eV below the conduction-band bottom.", "HSE06 often makes so wide a gap too narrow, by a few tenths of an eV or, in the widest, by over 2 eV, so levels may lie further from one edge or both than is given, and one just inside the true gap may be missed."], "on_the_method": {"known_error": "Twenty donors' levels were 0.13 eV from measured ones on average, but the eight deeper than 0.1 eV were 0.3 off and the worst 1.2."}}, "run_times": {"this_property": ["Our DFT code, HSE06 single point with band energies (60 atoms, 8 k-points, bands at 1 k-point): 2.9 min on 32 vCPUs (Intel Xeon).", "Our DFT code, r²SCAN single point with band energies (60 atoms, 30 k-points, bands at 4 k-points): 17 s on 16 vCPUs (Intel Xeon).", "Our DFT code, r²SCAN DFPT Γ-point phonons, permittivity and Born charges with their ground state (60 atoms, 12 k-points, further k-points of its own for the field's response): 10 s on one H100 GPU.", "pydefect, finite-size charge corrections, 17 runs: 2 to 5 s each on 4 vCPUs (AMD EPYC), summing to 43 s.", "Its runs, timed or not, include those on the perfect crystal, and the semilocal search for the defect's structures."]}}